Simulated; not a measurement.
{"series": "β-Hydride elimination from OEt in M(OEt)4, in the gas", "what_changes": "the central atom, M", "about": "These values are gathered from the members' own records, and the series may have further members that aren't given here. A pair of members is compared in the methods that have both. The methods disagree on it if two put it in opposite orders, each by more than any stated margin, and it's otherwise too close to tell if one is within that margin. Signs are counted likewise. A percentage is null where the mean size is within the margin. Agreement between methods doesn't show that they're right.", "quantities": [{"quantity": "the reaction's enthalpy at 298 K, in kJ/mol", "methods_and_checks": ["Single points, in Gaussian bases, on PBE0-D3(BJ) structures, with shared vibrational and spin–orbit terms. CCSD(T) is in a triple-zeta basis, with MP2's correction to quadruple zeta. A member may never have been made. The check that follows covers only the members that are marked as within it. On 16 measured enthalpies of reductive elimination (of H2, CH4, SiH4 or a halogen, mostly from groups 13 and 14), ωB97M-V is off by a mean of 11 kJ/mol (3.7%), and passes the marks that were set beforehand."], "members": [{"member": "Ti(OEt)4", "ωB97M-V": 202.4, "PBE0-D3(BJ)": 215.9, "r²SCAN-D4": 218.5, "ωB97M(2)": 208.8, "CCSD(T)": 212.1}, {"member": "Zr(OEt)4", "ωB97M-V": 225.9, "PBE0-D3(BJ)": 233.2, "r²SCAN-D4": 231.1, "ωB97M(2)": 228.7, "CCSD(T)": 230.8}, {"member": "Hf(OEt)4", "ωB97M-V": 218.6, "PBE0-D3(BJ)": 225.4, "r²SCAN-D4": 224.8, "ωB97M(2)": 221.4, "CCSD(T)": 231.0}, {"member": "V(OEt)4", "ωB97M-V": 189.0, "PBE0-D3(BJ)": 201.9, "r²SCAN-D4": 208.8, "ωB97M(2)": 199.1}, {"member": "Mo(OEt)4", "ωB97M-V": 117.7, "PBE0-D3(BJ)": 125.9, "r²SCAN-D4": 127.5, "ωB97M(2)": 124.5}, {"member": "Si(OEt)4", "ωB97M-V": 185.9, "PBE0-D3(BJ)": 186.7, "r²SCAN-D4": 185.7, "ωB97M(2)": 181.3, "CCSD(T)": 186.0}, {"member": "Ge(OEt)4", "ωB97M-V": 108.1, "PBE0-D3(BJ)": 110.6, "r²SCAN-D4": 110.1, "ωB97M(2)": 109.3, "CCSD(T)": 111.5}, {"member": "Sn(OEt)4", "ωB97M-V": 86.9, "PBE0-D3(BJ)": 90.8, "r²SCAN-D4": 94.2, "ωB97M(2)": 90.4, "CCSD(T)": 91.4}, {"member": "Pb(OEt)4", "ωB97M-V": 41.0, "PBE0-D3(BJ)": 51.1, "r²SCAN-D4": 60.2, "ωB97M(2)": 49.8, "CCSD(T)": 49.5}], "agreement": {"margin": 4.0, "all methods": {"on_each_member's_sign": {"agree": 9, "disagree": 0}, "on_each_pair's_order": {"agree": 34, "disagree": 0, "too_close_to_tell": 2}}, "PBE0-D3(BJ) against ωB97M-V": {"on_each_member's_sign": {"agree": 9, "disagree": 0}, "on_each_pair's_order": {"agree": 35, "disagree": 0, "too_close_to_tell": 1}, "mean_difference": 7.33, "mean_absolute_difference_as_percent_of_the_mean_size": 4.8, "mean_absolute_difference_in_changes_between_members_as_percent_of_their_mean_size": 6.9}, "r²SCAN-D4 against ωB97M-V": {"on_each_member's_sign": {"agree": 9, "disagree": 0}, "on_each_pair's_order": {"agree": 35, "disagree": 0, "too_close_to_tell": 1}, "mean_difference": 9.49, "mean_absolute_difference_as_percent_of_the_mean_size": 6.2, "mean_absolute_difference_in_changes_between_members_as_percent_of_their_mean_size": 11.3}, "ωB97M(2) against ωB97M-V": {"on_each_member's_sign": {"agree": 9, "disagree": 0}, "on_each_pair's_order": {"agree": 35, "disagree": 0, "too_close_to_tell": 1}, "mean_difference": 4.2, "mean_absolute_difference_as_percent_of_the_mean_size": 3.4, "mean_absolute_difference_in_changes_between_members_as_percent_of_their_mean_size": 6.7}, "CCSD(T) against ωB97M-V": {"on_each_member's_sign": {"agree": 7, "disagree": 0}, "on_each_pair's_order": {"agree": 20, "disagree": 0, "too_close_to_tell": 1}, "mean_difference": 6.21, "mean_absolute_difference_as_percent_of_the_mean_size": 4.1, "mean_absolute_difference_in_changes_between_members_as_percent_of_their_mean_size": 5.9}}}, {"quantity": "the saddle point's enthalpy over the separate reactants at 298 K, in kJ/mol", "methods_and_checks": ["Single points, in Gaussian bases, on PBE0-D3(BJ) structures, with shared vibrational and spin–orbit terms. CCSD(T) is in a triple-zeta basis, with MP2's correction to quadruple zeta. A member may never have been made. The check that follows covers only the members that are marked as within it. A check on 9 measured activation energies (of β-hydride elimination from alkyls of B, Al and Ga, and of the decay of SiH4, Si2H6 and GeH4) missed its marks, as only 5 gave a saddle in PBE0. With ωB97M-V added for such saddles, 9 of the same cases give one, and ωB97M-V is off by a mean of 10 kJ/mol (6.3%), and most on Si2H6, whose saddle lies under its products. Its changes between like molecules are 83% off, and too few are clear for a verdict."], "members": [{"member": "Ti(OEt)4", "note": "In enthalpy the saddle lies below the separate products, so parting those takes more than this barrier.", "ωB97M-V": 199.3, "PBE0-D3(BJ)": 210.2, "r²SCAN-D4": 203.6, "ωB97M(2)": 203.6, "CCSD(T)": 205.7}, {"member": "Hf(OEt)4", "note": "PBE0-D3(BJ) gave no saddle here that could be followed down to both sides, so for this barrier the structures and vibrations of the saddle and the reactants are ωB97M-V's. In enthalpy the saddle lies below the separate products, so parting those takes more than this barrier.", "ωB97M-V": 197.6, "PBE0-D3(BJ)": 203.6, "r²SCAN-D4": 194.6, "ωB97M(2)": 201.1, "CCSD(T)": 210.7}, {"member": "V(OEt)4", "ωB97M-V": 193.4, "PBE0-D3(BJ)": 202.2, "r²SCAN-D4": 193.5, "ωB97M(2)": 197.1}, {"member": "Mo(OEt)4", "note": "PBE0-D3(BJ) gave no saddle here that could be followed down to both sides, so for this barrier the structures and vibrations of the saddle and the reactants are ωB97M-V's.", "ωB97M-V": 122.1, "PBE0-D3(BJ)": 124.3, "r²SCAN-D4": 110.9, "ωB97M(2)": 123.7}, {"member": "Si(OEt)4", "ωB97M-V": 302.9, "PBE0-D3(BJ)": 294.0, "r²SCAN-D4": 283.7, "ωB97M(2)": 304.6, "CCSD(T)": 310.6}, {"member": "Ge(OEt)4", "ωB97M-V": 254.7, "PBE0-D3(BJ)": 244.6, "r²SCAN-D4": 231.0, "ωB97M(2)": 257.8, "CCSD(T)": 261.6}, {"member": "Sn(OEt)4", "ωB97M-V": 191.0, "PBE0-D3(BJ)": 183.4, "r²SCAN-D4": 170.0, "ωB97M(2)": 193.7, "CCSD(T)": 195.8}, {"member": "Pb(OEt)4", "ωB97M-V": 180.3, "PBE0-D3(BJ)": 166.6, "r²SCAN-D4": 152.7, "ωB97M(2)": 182.3, "CCSD(T)": 181.8}], "agreement": {"margin": 4.0, "all methods": {"on_each_member's_sign": {"agree": 8, "disagree": 0}, "on_each_pair's_order": {"agree": 25, "disagree": 1, "too_close_to_tell": 2}}, "PBE0-D3(BJ) against ωB97M-V": {"on_each_member's_sign": {"agree": 8, "disagree": 0}, "on_each_pair's_order": {"agree": 25, "disagree": 0, "too_close_to_tell": 3}, "mean_difference": -1.55, "mean_absolute_difference_as_percent_of_the_mean_size": 4.2, "mean_absolute_difference_in_changes_between_members_as_percent_of_their_mean_size": 19.3}, "r²SCAN-D4 against ωB97M-V": {"on_each_member's_sign": {"agree": 8, "disagree": 0}, "on_each_pair's_order": {"agree": 25, "disagree": 0, "too_close_to_tell": 3}, "mean_difference": -12.7, "mean_absolute_difference_as_percent_of_the_mean_size": 6.7, "mean_absolute_difference_in_changes_between_members_as_percent_of_their_mean_size": 24.3}, "ωB97M(2) against ωB97M-V": {"on_each_member's_sign": {"agree": 8, "disagree": 0}, "on_each_pair's_order": {"agree": 25, "disagree": 0, "too_close_to_tell": 3}, "mean_difference": 2.83, "mean_absolute_difference_as_percent_of_the_mean_size": 1.4, "mean_absolute_difference_in_changes_between_members_as_percent_of_their_mean_size": 2.0}, "CCSD(T) against ωB97M-V": {"on_each_member's_sign": {"agree": 6, "disagree": 0}, "on_each_pair's_order": {"agree": 14, "disagree": 0, "too_close_to_tell": 1}, "mean_difference": 6.73, "mean_absolute_difference_as_percent_of_the_mean_size": 3.0, "mean_absolute_difference_in_changes_between_members_as_percent_of_their_mean_size": 8.3}}}]}